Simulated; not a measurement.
{"formula": "Ca3In2Sn", "space_group": "Cmmm", "property": "Mössbauer parameters", "of": {"nucleus": "119Sn"}, "method": {"name": "r²SCAN", "program": "dft", "known_error": "In our tests its isomer shifts missed 27 measured ones by 0.12 mm/s on average, and its splittings were typically a quarter off, and too large for tin(II)."}, "notes": ["The parameters are for atoms at rest. Velocities are for the γ ray of 23.87 keV. The splitting has the sign of eQVzz, for the excited level's tabulated quadrupole moment Q of −132 mb (Stone, IAEA, INDC(NDS)-0833, 2021).", "The isomer shift is against CaSnO₃ or SnO₂, from the density at the nucleus by a straight line that is fitted to the measured shifts of 27 sites. How well it ranks similar crystals hasn't been tested.", "Spin–orbit coupling is left out, which can move the gradients at and beside In and Sn. In our tests it moved some heavy elements' by next to nothing, and Bi's in Bi₂Se₃ by over half."], "values": {"sites": {"Sn": {"isomer_shift_mm_per_s": 2.13, "quadrupole_splitting_mm_per_s": -1.02, "Vzz_1e21_V_per_m2": 12.3, "asymmetry": 0.1, "Vzz_axis": "along c"}}}, "structure": {"cell": {"a": 5.476, "b": 16.784, "c": 3.7}, "sites": [["Ca", "2a", 0, 0, 0], ["Ca", "4i", 0, 0.34, 0], ["In", "4j", 0, 0.1794, 0.5], ["Sn", "2c", 0.5, 0, 0.5]], "relaxed_in": "r²SCAN", "starting_structure": "a calculated one from the Alexandria database"}, "ground_state": {"method": "r²SCAN", "program": "dft", "energy_above_hull_meV_per_atom": 64, "magnetic_order": "none"}, "notes_on_the_results": {"notes": ["At Sn, a coarser mesh of k-points changes the quadrupole splitting by 0.05 mm/s.", "By Löwdin's projections, Sn's valence shell holds 1.48 s and 3.15 p electrons, of which the p orbital along the axis of Vzz holds 0.93 electrons, and the two across it 1.11 each on average. These counts move charge from anions to cations, so they compare only between sites with like neighbours, and to about 0.03 electron. In our tests an imbalance of under 0.2 electron followed the gradient poorly. In a few test crystals an s electron was worth about +3.6 mm/s of shift, and a p electron −0.4."]}, "run_times": {"this_property": ["r²SCAN single point with electric field gradients (6 atoms, 2,250 k-points): 16 s on 16 vCPUs (AMD EPYC).", "r²SCAN single point with electric field gradients (6 atoms, 1,056 k-points): 22 s on 4 vCPUs (AMD EPYC).", "r²SCAN single point (6 atoms, 486 k-points): 26 s on 4 vCPUs (AMD EPYC).", "Together these used 7.5 vCPU-minutes."]}}